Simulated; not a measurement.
{"material": "amorphous LaScO₃", "nominal_atomic_percent": {"La": 20.0, "O": 60.0, "Sc": 20.0}, "how_its_cells_were_made": "The learned potential PET-MAD-S 1.6 cooled 6 melts of about 100 atoms (starting temperature 3600 to 4000 K) at 80 to 88 K/ps, with its pressure corrected to DFT's, to 45% of their starting temperature, and then to 300 K in a few ps. VASP, in r²SCAN+rVV10 without spin, then relaxed each glass's atoms and volume at 0 K. Springs kept the hot anions from pairing. So fast a quench leaves more disorder than a real glass has, and the composition may really crystallise or unmix.", "cell": "Number 1 of 6. One cell's values scatter about the glass's.", "atoms_in_the_cell": {"La": 20, "O": 60, "Sc": 20}, "structure": {"method": "A learned potential's quench, last relaxed in r²SCAN+rVV10 by our DFT code.", "cubic_cell_side_angstrom": 11.386, "positions_angstrom": {"La": [[9.73, 9.0, 10.82], [1.06, 9.69, 1.48], [1.46, 7.57, 8.89], [6.32, 4.12, 7.55], [1.56, 3.68, 8.62], [5.84, 6.33, 2.6], [7.18, 10.7, 8.37], [9.98, 9.53, 7.36], [5.32, 1.54, 10.07], [6.61, 7.5, 6.26], [0.09, 5.24, 11.37], [3.59, 5.57, 5.54], [4.93, 9.96, 0.95], [3.53, 1.44, 6.69], [0.32, 3.0, 4.94], [6.35, 7.44, 10.14], [6.14, 11.03, 4.92], [10.16, 1.46, 10.87], [9.07, 2.09, 7.25], [9.23, 9.23, 3.63]], "O": [[1.83, 7.27, 4.15], [7.29, 2.6, 11.3], [1.92, 5.49, 1.52], [6.24, 5.05, 9.78], [4.59, 3.45, 5.99], [7.4, 1.75, 5.4], [4.07, 3.1, 0.31], [4.82, 4.04, 2.9], [10.81, 7.38, 7.45], [4.71, 5.94, 0.51], [10.27, 5.37, 2.16], [10.3, 0.95, 5.28], [11.36, 9.55, 9.23], [8.38, 5.89, 6.57], [1.04, 2.87, 10.7], [5.73, 8.64, 8.14], [6.87, 1.77, 8.34], [3.17, 0.35, 9.89], [11.1, 9.2, 5.33], [2.94, 11.1, 1.3], [8.92, 6.41, 10.89], [10.85, 5.9, 4.83], [1.38, 1.38, 7.87], [8.65, 11.03, 11.38], [3.95, 8.4, 10.41], [0.06, 5.43, 9.14], [9.54, 0.35, 8.53], [1.9, 4.39, 3.92], [5.16, 6.02, 7.19], [10.91, 10.69, 2.94], [4.06, 3.26, 8.78], [8.33, 8.72, 9.06], [10.94, 3.74, 6.98], [4.69, 10.17, 3.38], [2.21, 2.06, 2.15], [9.76, 3.67, 0.07], [7.85, 11.11, 3.2], [5.67, 0.9, 1.12], [4.62, 1.32, 4.41], [7.22, 2.46, 2.79], [3.4, 8.23, 1.87], [2.38, 9.69, 8.06], [8.11, 7.02, 3.58], [5.73, 10.57, 10.11], [1.02, 7.73, 11.31], [2.61, 5.64, 10.06], [0.66, 0.09, 11.15], [9.5, 3.45, 4.07], [8.72, 4.07, 8.68], [1.89, 6.24, 6.87], [9.47, 1.66, 1.86], [6.77, 4.84, 4.71], [1.85, 1.14, 4.88], [4.83, 7.42, 4.57], [10.04, 8.25, 1.68], [2.05, 10.16, 3.7], [6.92, 7.93, 1.04], [7.87, 9.62, 6.0], [7.47, 4.89, 1.43], [4.98, 11.14, 7.2]], "Sc": [[7.68, 0.71, 1.37], [10.02, 5.4, 7.76], [5.95, 3.07, 1.38], [4.21, 9.8, 8.84], [3.15, 0.51, 3.26], [1.38, 11.14, 9.07], [8.84, 1.46, 3.93], [8.73, 6.71, 1.5], [2.25, 1.35, 0.21], [2.96, 3.86, 2.14], [0.46, 10.99, 4.63], [3.38, 8.64, 3.77], [2.98, 7.01, 0.31], [4.28, 4.64, 10.35], [8.76, 5.38, 4.65], [0.74, 5.87, 3.18], [0.51, 7.27, 5.75], [5.92, 3.03, 4.42], [8.08, 4.45, 10.58], [9.03, 3.63, 1.99]]}}, "density": {"method": "The volume that VASP's r²SCAN+rVV10 gave after the learned potential's quench.", "known_error": "It was 4% from the measured density (root mean square) in 45 oxide glasses and dense films.", "g_per_cm3": 5.22}, "thermal_conductivity": {"method": "Calculated by the harmonic theory of Allen and Feldman, in r²SCAN+rVV10 without spin, by our plane-wave PAW DFT code. That relaxed the cell's atoms again at its volume, to 0.003 eV/Å, and found its force constants by perturbation theory, at 500 eV and Γ. They were interpolated to 4×4×4 wavevectors, with the long-ranged forces of the Born charges. A mode's diffusivity sums its couplings to the others by the heat flux, and we gave that sum's delta function a Gaussian's standard deviation of 0.99 meV, which is four spacings of the lower half of the modes. The modes have Bose–Einstein statistics, and the structure is frozen at every temperature. Anharmonicity, the long free paths of sound waves, any electrons' heat and a film's interfaces are left out.", "known_error": "It usually reads low, and it failed its check on films. For about 55 bulk oxide glasses at room temperature, it gave a median 0.8 of the measured value, and 0.65 to 1.1 for eight in ten. About a quarter of those were measured as diffusivities, which we multiplied by our own heat capacities. For 19 oxide and nitride films the median was 0.8 too, but that range was 0.5 to 1.6, and it predicted the changes between one laboratory's films no better than assuming none. In–Zn and In–Ga–Zn oxides read 0.45 to 0.75, and no oxide of Hf or Zr could be checked. Other temperatures are nearly unchecked, and the cold values can be much lower still, as Si₃N₄'s was at 100 K.", "at_300_k_w_per_m_k": 0.812, "along_x_y_and_z_at_300_k_w_per_m_k": [0.803, 0.836, 0.799], "by_temperature_w_per_m_k": {"100 K": 0.411, "150 K": 0.576, "200 K": 0.689, "250 K": 0.763, "300 K": 0.812, "400 K": 0.871, "500 K": 0.901, "600 K": 0.919}}, "dielectric_response": {"method": "Perturbation theory in r²SCAN+rVV10 by our DFT code, on a shifted 2×2×2 mesh, with the ions' part from the harmonic modes at Γ. One soft mode can dominate that part in a cell.", "known_error": "These weren't themselves checked against measurements. In 356 oxide cells both constants were a median 2% above those of a method in VASP, whose static constant erred by about 25% against measured oxides. That one was 1.6 to 1.8 times too high for five of nine films with much La or Zr, and only 0.4 to 0.6 of the four highest measured constants, those of Nb₂O₅, SrTa₂O₆, LaLuO₃ and a bismuth borate.", "electronic_dielectric_constant": 4.28, "static_dielectric_constant": 22.3, "mean_born_charges_e": {"La": 4.1, "O": -2.56, "Sc": 3.6}}, "run_times": ["r²SCAN+rVV10 relaxation, perturbation theory with a field and Allen–Feldman sums in our DFT code (100 atoms): 678 s on 16 vCPUs (AMD EPYC)."]}